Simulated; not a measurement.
{"formula": "Sr6As3O", "space_group": "Cmc2_1", "property": "relaxed structure and formation energy", "method": {"name": "r²SCAN+rVV10", "program": "dft"}, "notes": ["A learned potential took the relaxation's first steps, and DFT finished it. No distortion of lower symmetry was looked for, except any that an order of spins or orbitals brings, so the crystal may be unstable against one.", "The states at the Fermi level are averaged over about 0.1 eV.", "A label such as Sr1 counts that element's sites, in the structure's order.", "The formation energy is relative to fcc Sr (ferromagnetic in r²SCAN+rVV10, unlike the real metal; the moments lower that metal by about 8 meV per Sr atom), grey As and O₂ molecules.", "Our list of phases has no other structure of this formula, so none was compared."], "values": {"formation_energy_eV_per_atom": -1.552, "energy_above_hull_meV_per_atom": 110, "cohesive_energy_eV_per_atom": 3.92, "band_gap_eV": 0.0, "states_at_fermi_level_per_eV_per_atom": 0.23, "unenhanced_sommerfeld_coefficient_mJ_per_K2_per_mol_of_atoms": 0.53, "density_g_per_cm3": 3.91, "volume_Å3_per_atom": 32.58, "magnetic_order": "antiferromagnetic", "kind_of_order_is_decided_in_this_method": false, "net_moment_μB_per_formula_unit": 0.0, "dimensions_of_bonding": 3, "is_polar": true, "nearest_neighbours_Å": {"Sr–O": 2.36, "Sr–As": 3.07}, "neighbours": {"Sr1": "1 O at 2.36 Å and 4 As (2 at 3.27 and 2 at 3.40 Å) [distorted SrOAs₄ square pyramid]", "Sr2 and Sr3": "1 O at 2.40 to 2.41 Å and 3 As at 3.14 to 3.22 Å [SrOAs₃, with angles of 88 to 140°]", "Sr4": "4 As at 3.07 to 3.18 Å [SrAs₄ tetrahedron, angles 101 to 127°]", "As1": "7 Sr (4 at 3.14 and 3 at 3.18 Å)", "As2": "7 Sr at 3.07 to 3.40 Å", "O": "4 Sr (1 at 2.36, 2 at 2.40 and 1 at 2.41 Å)"}, "shortest_distances_of_other_pairs_Å": {"Sr–Sr": 3.59}, "lowest_mixture_of_other_formulas": [{"formula": "Sr4As2O", "space_group": "I4/mmm", "share_of_atoms": 0.7, "formation_energy_eV_per_atom": -1.882, "structure_is_from": "the Materials Project"}, {"formula": "Sr5As3", "space_group": "P6_3/mcm", "share_of_atoms": 0.267, "formation_energy_eV_per_atom": -1.293, "structure_is_from": "the Materials Project"}, {"formula": "Sr", "share_of_atoms": 0.033}], "energy_above_that_mixture_meV_per_atom": 110}, "structure": {"cell": {"a": 12.059, "b": 14.927, "c": 7.239}, "sites": [["Sr", "4a", 0, 0.0427, 0], ["Sr", "4a", 0, 0.2161, 0.4715], ["Sr", "8b", 0.1488, 0.2613, 0.994], ["Sr", "8b", 0.1565, 0.4812, 0.4613], ["As", "4a", 0, 0.3835, 0.7432], ["As", "8b", 0.1812, 0.106, 0.6894], ["O", "4a", 0, 0.184, 0.1454]], "relaxed_in": "r²SCAN+rVV10", "before_relaxation": {"source": "a calculated one from the Alexandria database", "space_group": "Cmc2_1", "cell": {"a": 12.155, "b": 15.154, "c": 7.321}, "sites": [["Sr", "4a", 0, 0.0478, 0], ["Sr", "4a", 0, 0.216, 0.4637], ["Sr", "8b", 0.1505, 0.2634, 0.9821], ["Sr", "8b", 0.1602, 0.4807, 0.4558], ["As", "4a", 0, 0.3862, 0.7353], ["As", "8b", 0.1805, 0.1062, 0.6837], ["O", "4a", 0, 0.1909, 0.137]]}}, "notes_on_the_results": {"notes": ["The hull is built from a list of measured and predicted phases of these elements, in the same method. Most of those were relaxed by a learned potential and then loosely by DFT, which in a few left the potential's cell as it was. Unlike the crystal, the competing phases and elements weren't searched for opposed orders of spins that no one atom holds, which could lower some of them.", "Through its 4 As and 1 O, Sr1 shares edges with 8 Sr, and corners with 11 Sr (Sr–O/As–Sr 113 to 156°). Through their 3 As and 1 O, Sr2 and Sr3 each share edges with 4 Sr, and corners with 13 Sr (Sr–O/As–Sr 84 to 172°). Through its 4 As, Sr4 shares edges with 5 Sr, and corners with 14 Sr (Sr–As–Sr 87 to 172°).", "The magnetic order is undecided, since the lowest states are too close to rank with confidence. Each spin is spread over several atoms or lies between them. The spin density's absolute value adds up to 0.64 μB per formula unit, and the moments within atomic spheres, without their signs, to 0.07. The state that counts as parallel spins has a net moment of 0.71 μB per formula unit. DFT often gives a metal weak moments that the real one lacks, so this one's may not be real.", "It has no gap, as the valence and conduction bands overlap, by at least 0.64 eV."], "on_the_method": {"known_error": "On compounds with a large volume per atom in our tests, it missed measured formation enthalpies by 0.06 eV per atom and volumes by 1.7% on average. Its competing phases and elements may have used any of our builds. Put on one zero, their energies agreed within 0.13 meV per atom in nine of ten, but about one magnetic run in fifty ended in another state."}}, "run_times": {"relaxation_and_ground_state": ["The learned potential PET-MAD, first guess at the structure, which DFT may not use (20 atoms): 13 s on 4 vCPUs (AMD EPYC).", "r²SCAN+rVV10 single point (20 atoms, 16 k-points, spin-polarised): 81 s on 4 vCPUs (Intel Xeon).", "r²SCAN+rVV10 single point, 10 runs: from 11 s (20 atoms, 80 k-points, light settings) to 1.9 min (20 atoms, 80 k-points, spin-polarised, light settings) on 16 vCPUs, summing to 11 min.", "r²SCAN+rVV10 relaxation, 2 runs (20 atoms, 54 k-points, 6 steps): 47 s and 2.1 min (spin-polarised) on 16 vCPUs (Intel Xeon).", "r²SCAN+rVV10 single point, 24 runs (spin-polarised): from 20 s (20 atoms, 32 k-points, light settings) to 14 min (40 atoms, 64 k-points) on 16 vCPUs (Intel Xeon), summing to 65 min.", "r²SCAN+rVV10 single point with band energies, 3 runs (20 atoms, 128 k-points, spin-polarised): from 2.1 min (bands at 30 k-points) to 5.3 min (bands at 125 k-points) on 16 vCPUs (Intel Xeon), summing to 9.7 min.", "Together these used 24 vCPU-hours."]}}